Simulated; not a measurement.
{"formula": "HgIn2Se4", "space_group": "I-4", "property": "the band gap in the modified Becke–Johnson potential, a semilocal stand-in for a hybrid", "method": {"name": "the mBJ potential, starting from the crystal as relaxed in r²SCAN+rVV10", "program": "VASP 6.6.1", "run_in": "mBJ", "in_general": "Tran and Blaha's potential (2009) is made for gaps. It is self-consistent on the ground state's structure and magnetic order, without spin–orbit coupling. In our tests against measured gaps, it erred by 0.2 eV without bias for 29 common s–p semiconductors, where r²SCAN was 0.55 too low. mBJ averaged 0.7 too low for wide-gap insulators, 0.4 for empty d shells and 1.3 for copper(I). Open d shells can be far off. VASP gives the potential and its levels, and our own scripts find the band edges.", "caveats": ["The authors of mBJ fitted its two parameters to the measured band gaps of 23 solids, and this crystal may have been among them."]}, "values": {"band_gap_in_mBJ_in_eV": 1.48, "excess_of_the_least_direct_gap_over_the_band_gap_in_mBJ_in_eV": 0}, "structure": {"cell": {"a": 5.877, "c": 11.575}, "sites": [["Hg", "2a", 0, 0, 0], ["In", "2b", 0, 0, 0.5], ["In", "2c", 0, 0.5, 0.25], ["Se", "8g", 0.2217, 0.2674, 0.639]], "relaxed_in": "r²SCAN+rVV10", "starting_structure": "a measured one from the Crystallography Open Database"}, "notes_on_the_results": {"notes": ["Band gap in mBJ, by VASP, on the structure that r²SCAN+rVV10 gave: 1.48 eV, direct, at Γ.", "The potential's strength c, which follows from the cell's mean of |∇ρ|/ρ, is 1.26. Becke and Johnson's own potential has c = 1.", "Band gap in r²SCAN+rVV10 itself, by our DFT code in the ground state: 1.00 eV, direct, at Γ."]}, "run_times": {"this_calculation": ["VASP, mBJ ground state and band-edge search (7 atoms, 5×5×5 k-mesh): 2.3 min on 16 vCPUs (AMD EPYC)."]}}